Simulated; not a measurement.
{"formula": "Fe2RhCu", "space_group": "Cmmm", "property": "magnetic ground state among collinear orders", "method": {"name": "r²SCAN", "program": "dft", "known_error": "On metals of V to Ni other than oxides and halides in our tests, it told rightly whether a magnet has a net moment or is an antiferromagnet in 82 of 96, made strong magnets' net moments 14% too large on average, and gave moments to 13 of 22 that have no magnetic order. Its competing phases and elements may have used any of our builds. Put on one zero, their energies agreed within 0.13 meV per atom in nine of ten, but about one magnetic run in fifty ended in another state."}, "notes": ["The moments are spins alone, and a site's is that within a sphere whose radius is about 0.4 of its atom's shortest bond.", "Moments that are too large can reverse the polarisation's sign, as they do in iron.", "r²SCAN puts the magnetic metals Cr, Fe and Co too low in energy beside many of their compounds, so one that has been made can seem unstable, most of all where that element is among its competing phases.", "In our tests r²SCAN made most magnetic metals' net moments too large, a few by over half. A weak moment can be several times too large, and even a large one may not be real."], "caution": "Some of these results are doubtful; see the notes after them.", "values": {"magnetic_order": "ferromagnetic", "kind_of_order_is_decided_in_this_method": true, "net_moment_μB_per_formula_unit": 6.89, "magnetisation_T": 1.58, "site_moments_μB": {"Fe": 3.15, "Rh": 0.79, "Cu": 0.08}, "spin_polarisation_at_fermi_level_percent": -50, "list_of_orders": [{"order": "parallel spins", "energy_meV_per_magnetic_atom": 0}, {"order": "spins opposed in none of the Fe–Fe pairs at 2.61 Å, half at 2.76 Å and none at 3.52 Å", "energy_meV_per_magnetic_atom": 55}, {"order": "spins opposed in none of the Fe–Fe pairs at 2.61 Å, all at 2.76 Å and none at 3.52 Å", "energy_meV_per_magnetic_atom": 84}, {"order": "spins opposed in none of the Fe–Fe pairs at 2.61 Å, none at 2.76 Å and all at 3.52 Å", "energy_meV_per_magnetic_atom": 107}, {"order": "spins opposed in all of the Fe–Fe pairs at 2.61 Å, none at 2.76 Å and none at 3.52 Å", "energy_meV_per_magnetic_atom": 165}]}, "structure": {"cell": {"a": 5.207, "b": 7.065, "c": 2.758}, "sites": [["Fe", "4e", 0.25, 0.25, 0], ["Rh", "2c", 0.5, 0, 0.5], ["Cu", "2d", 0, 0, 0.5]], "relaxed_in": "r²SCAN", "starting_structure": "a calculated one from the Alexandria database"}, "ground_state": {"method": "r²SCAN", "program": "dft", "energy_above_hull_meV_per_atom": 123}, "notes_on_the_results": {"notes": ["By their coarse meshes of k-points, the list's energies can be several meV off.", "The polarisation is averaged over about 0.1 eV, and is negative since it favours the minority spin.", "This is the lowest state found from 12 collinear starts. The list's distances and energies, per Fe, are from rougher runs with fewer k-points, on the structure relaxed from parallel spins. With the two compared states relaxed and with the full k-points, the best other state of short period (spins opposed in none of the pairs at 2.61 Å, all at 2.76 Å and none at 3.52 Å) lies 81 meV per Fe higher. An order that turns over less often, as with two layers up and two down, or unevenly, as with one spin in four, lies closer to parallel spins, at +55 meV per Fe in the rougher runs, but isn't counted as the best other state. The list leaves out further states, from +187 up.", "The ground state leaves out spin–orbit coupling, which is strong on Rh, and can change or remove the moments, and with them the order and any gap."]}}